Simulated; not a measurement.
{"formula": "NiV2O6", "space_group": "C2/c", "property": "surface energy and band edges", "of": {"face": "(1 1 0)", "termination": "O (out of VO2), with VO (out of VO2) at 1.54 Å and O at 1.73 Å beneath it as cut"}, "method": {"name": "r²SCAN+U (U = 2.4 eV on Ni and 1 eV on V) on a slab, with HSE06 for the band edges that are marked so", "program": "dft", "known_error": "Magnets with a gap are untested, and on ten faces of other crystals ionisation energies were on average 0.8 eV too low in r²SCAN and 0.4 eV off in HSE06, and up to 1.7 and 1.1 too low. No slab in those tests had a U."}, "notes": ["The slab was started in the crystal's magnetic order, and no other was tried at the face.", "The band edges are the crystal's own, and leave out the face's states in the gap.", "The moments are sizes, for each element's outermost atoms, however deep those lie. Each is within a sphere whose radius is about 0.4 of its atom's shortest bond, so a change in that bond at the face changes the value by that alone.", "The cut isn't flat, but goes round some atoms.", "The cut breaks 5.4 Ni–O (2.01 Å) bonds per nm², for the two new faces together.", "With a U, the d or f electrons at a face may have several states, and no other was sought.", "The slab is bare and stoichiometric. A learned potential (PET-OMat) chose its cut and starting positions, from which r²SCAN+U relaxed it, with its middle held. A reconstruction may have been missed.", "The remaining notes are on the crystal's structure and ground state.", "In our tests on oxides of divalent Mn or Ni, the gap in r²SCAN with a U was mostly too narrow, by up to 1.8 eV.", "r²SCAN+U can choose the wrong magnetic order, or give one to a crystal that really has none."], "caution": "The crystal's structure or ground state is in some doubt; see the notes after the results.", "values": {"surface_energy_J_per_m2": 0.41, "ionisation_energy_eV": 8.83, "electron_affinity_eV": 5.94, "ionisation_energy_hse06_eV": 9.52, "electron_affinity_hse06_eV": 5.6, "gap_at_face_eV": 2.7, "filled_surface_states_above_valence_top_eV": 0.18, "tensile_surface_stress_averaged_over_directions_N_per_m": 0.6, "outer_atoms_move_out_from_slab_middle_A": {"O": -0.09}, "moment_within_spheres_of_topmost_atoms_μB": {"Ni": 1.67}, "their_moment_within_spheres_in_the_crystal_μB": {"Ni": 1.7}}, "structure": {"cell": {"a": 9.902, "b": 8.893, "c": 5.742, "beta": 110.99}, "sites": [["Ni", "4e", 0, 0.0833, 0.25], ["V", "8f", 0.2039, 0.4078, 0.2427], ["O", "8f", 0.1138, 0.0809, 0.6392], ["O", "8f", 0.1386, 0.4896, 0.9436], ["O", "8f", 0.1466, 0.2331, 0.2248]], "relaxed_in": "r²SCAN+U (U = 2.4 eV on Ni and 1 eV on V)", "starting_structure": "a calculated one from the Materials Project", "slab": {"atoms": 54, "thickness_A": 19.2, "surface_cell": {"a": 5.74, "b": 6.65, "gamma": 74.5}}}, "ground_state": {"method": "r²SCAN+U", "program": "dft", "energy_above_hull_meV_per_atom": 1, "magnetic_order": "ferromagnetic", "kind_of_order_is_decided_in_this_method": false}, "notes_on_the_results": {"notes": ["The remaining notes are on the crystal's structure and ground state.", "The magnetic order is undecided, since the lowest states are too close to rank with confidence.", "The gap depends on the order: in r²SCAN+U and on the same k-points, another state, with opposed spins and no net moment, has a gap that is 0.08 eV wider."]}, "run_times": {"this_property": ["The learned potential PET-OMat, first guess at the structure, which DFT may not use (18 atoms): 8 s on 4 vCPUs (AMD EPYC).", "The learned potential PET-OMat, screening and relaxations of candidate slabs, 4 runs: from 2.0 min (at most 96 atoms, 1 face) to 8.1 min (at most 96 atoms, 12 faces) on 16 vCPUs (AMD EPYC), summing to 19 min.", "r²SCAN+U relaxation in a fixed cell, 2 runs (spin-polarised, cell with vacuum): 48 s (54 atoms, 6 k-points, 8 steps) and 62 s (36 atoms, 9 k-points, 7 steps) on 16 vCPUs.", "r²SCAN+U single point (36 atoms, 16 k-points, spin-polarised, cell with vacuum): 4 s on one H100 GPU.", "r²SCAN+U single point, 2 runs (spin-polarised): 6 s (18 atoms, 4×4×4 k-mesh) and 42 s (54 atoms, 12 k-points, cell with vacuum) on 16 vCPUs (AMD EPYC).", "r²SCAN+U single point (18 atoms, 72 k-points, spin-polarised): 17 s on 4 vCPUs (Intel Xeon Gold 6455B).", "r²SCAN+U relaxation in a fixed cell, 4 runs (spin-polarised, cell with vacuum): from 33 s (54 atoms, 9 k-points, 6 steps) to 3.0 min (90 atoms, 9 k-points, 6 steps) on 16 vCPUs, summing to 6.1 min.", "r²SCAN+U single point, 7 runs (spin-polarised): from 24 s (18 atoms, 72 k-points) to 1.9 min (90 atoms, 12 k-points, cell with vacuum) on 16 vCPUs, summing to 7.1 min.", "r²SCAN+U single point (36 atoms, 6 k-points, spin-polarised, cell with vacuum): 53 s on 4 vCPUs (Intel Xeon 6975P-C).", "r²SCAN+U single point with band energies, 3 runs (spin-polarised, cell with vacuum): from 72 s (54 atoms, 16 k-points, bands at 29 k-points) to 5.3 min (90 atoms, 12 k-points, bands at 20 k-points) on 16 vCPUs, summing to 12 min.", "r²SCAN+U single point with band energies (18 atoms, 36 k-points, bands at 1 k-point, spin-polarised): 16 s on 4 vCPUs (Intel Xeon 6975P-C).", "HSE06 single point with band energies (18 atoms, 36 k-points, bands at 8 k-points, spin-polarised): 68 s on 16 vCPUs (Intel Xeon).", "HSE06 single point, 3 runs (spin-polarised, cell with vacuum): from 2.2 min (36 atoms, 6 k-points) to 8.0 min (54 atoms, 6 k-points) on 16 vCPUs (Intel Xeon), summing to 13 min.", "Together these used 16 vCPU-hours and 4 s of an H100.", "These runs were for 3 cuts of its faces together."]}}